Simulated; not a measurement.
{"material": "amorphous SiO₂/largely crystalline HfO₂ with an oxide layer of 50% W and 50% Yb, at 10.9×10¹⁴ cations/cm²", "family": "thinner and thicker dipole layers between amorphous silica and largely crystalline hafnia", "design": {"dopant": "Yb", "codopant": "W", "share": 50, "cations": 12}, "added_cations_1e14_per_cm2": {"W": 5.44, "Yb": 5.44}, "method": "Learned potentials made this structure. NEP89 quenched the two films, and PET-MAD relaxed them, and then, with every mass set to 25 u, melted the middle of the stack at 5000 K, held it at 3200 K for 4.5 ps, cooled it to 1400 K in 9 ps and then to 100 K, and relaxed it. r²SCAN in VASP at 420 eV (PAW, Γ point, dipole correction) then relaxed it for up to 12 steps, towards 0.12 eV/Å. Atoms tagged 0 stayed where the potentials put them, and those tagged 2 moved as one body. A threshold shift is the vacuum step of a blank, which is the same stack with a layer of HfO₂, less this stack's. The learned potential is poor for open 4f shells, so it melted Lu in place of Yb, and only the DFT relaxation tells the two apart. There Yb is trivalent, with its 4f electrons held in the core, so their levels are left out of the gap. Our DFT code has no PAW file of Eu, Gd or Yb with 4f in the core, so VASP calculated these cells. The undoped ones are our DFT code's. The blank's layer has as many cations as this one. What HSE06 adds to the blank is taken from a blank with eight. No cell was tested for whether bonds still join the silica to the hafnia.", "check_against_measurements": "At this dose the method failed its check. With La, Al and Y, mean shifts from the blank were 0.37 V off, where predicting no shift gives 0.29, though the three came out in the measured order. From the stack with no layer, which wasn't the check's zero, they were 0.20 V off. The measured values were interpolated or scaled from other doses, and the other elements and quantities are unchecked at this one. No measured shift was compared for W. No measured shift was compared for Yb.", "limits": "There is no silicon channel, gate metal or fixed charge, and the layer was put at the interface by hand. The potentials have no explicit long-range electrostatics. PET-MAD's energies favour large dipoles more than r²SCAN's do, so it probably exaggerates differences between layers. The slab's free faces can set its gap. The melt's height is fixed by an assumed volume for each oxide, which the added thickness mostly repeats.", "note": "This is one small glass. Its step scatters from glass to glass by 0.6 to 1.2 V, depending on the layer, so only the mean of many is a prediction. A state's shares are of its weight inside VASP's PAW spheres, and another division would give other shares.", "zero_of_the_shifts": "The blank only adds HfO₂ to HfO₂, which should shift nothing, yet its vacuum step lies 0.41 ± 0.05 V from that of the stack with no layer, for an unknown cause. So the zero of these shifts is unsure by about that much, and those from the blank were mostly more negative than the measured ones. This layer's mean shift is negative from the blank and positive from the stack with no layer, so the calculation doesn't show which way it moves a threshold.", "threshold_shift_of_all_cells_V": {"mean": -0.281, "standard_error": 0.092, "cells": 128, "mean_from_the_stack_with_no_layer": 0.129}, "r2SCAN": {"vacuum_step_hafnia_less_silica_eV": -1.063, "slab_gap_eV": 2.728, "highest_filled_state_shares": {"O": 0.94, "Si": 0.0, "Hf": 0.05, "Yb": 0.01, "W": 0.0}, "lowest_empty_state_shares": {"O": 0.22, "Si": 0.0, "Hf": 0.04, "Yb": 0.03, "W": 0.7}, "threshold_shift_V": -0.815, "largest_force_left_eV_per_angstrom": 0.265, "dopants": {"W": {"effective_coordination_number": 4.58, "oxygen_bond_angstrom": 1.839, "share_of_its_oxygens_on_Si": 0.15, "share_of_its_oxygens_on_Hf": 0.37}, "Yb": {"effective_coordination_number": 5.87, "oxygen_bond_angstrom": 2.232, "share_of_its_oxygens_on_Si": 0.38, "share_of_its_oxygens_on_Hf": 0.31}}, "Si_O_Si_bridges": 41, "oxygens_on_one_Si": 14, "O_O_bonds": 0}, "structure_from_the_learned_potentials": {"cell_angstrom": [10.5, 10.5, 32.0], "elements": "O O O O O O Si O O O O Si O Si O O O O O O Si Si O O O Si O O Si Si O O Si O O O Si Si O O O Si O Si O Si O O O O O Si Si Si O O Si Si O Si O Si O Si O O O Si O O O Si O O O Hf O O O Hf Hf Hf O O O Hf Hf O O O O O O O O O O O Hf O O Hf O Hf O Hf O O Hf Hf O O Hf O O Hf Hf Hf O O O O O Hf Hf Hf O O O O O O Hf O O O Hf Hf O O Hf Hf O O O O O Yb O W O O O O O Yb O Yb O O W O Yb W O O W W Yb O W O O O O O O Yb O O O O O", "tags": "100011010110110101000100011010111101001101001011100110001101101100100010121122221211212212122221111112212112212121122112222121111212211211122212111111111111111111111111111111111111111", "positions_angstrom": [[9.912, 1.553, 16.631], [0.661, 9.747, 8.385], [6.392, 0.08, 6.121], [7.056, 6.276, 8.01], [7.49, 0.306, 13.951], [5.103, 7.82, 13.192], [3.548, 4.322, 8.632], [9.466, 10.453, 12.0], [1.014, 5.761, 5.762], [2.496, 8.07, 9.329], [9.66, 9.726, 15.42], [2.032, 4.522, 6.061], [3.234, 7.005, 11.613], [6.329, 9.229, 10.132], [0.21, 8.219, 6.267], [8.486, 2.078, 9.65], [8.786, 9.761, 7.11], [3.493, 5.536, 9.669], [6.623, 9.384, 8.535], [3.448, 2.837, 9.28], [7.683, 5.137, 8.941], [5.567, 0.578, 11.438], [4.848, 4.446, 7.663], [6.923, 8.059, 6.185], [3.56, 4.6, 5.41], [10.137, 6.705, 9.737], [2.711, 6.997, 14.159], [0.083, 6.417, 8.174], [1.888, 9.594, 9.446], [8.781, 2.547, 8.135], [6.52, 7.757, 10.824], [1.196, 0.433, 14.762], [3.492, 7.796, 12.949], [7.666, 7.976, 13.378], [0.452, 0.403, 6.007], [9.572, 1.658, 14.024], [10.4, 6.648, 6.564], [6.131, 1.59, 6.688], [0.997, 6.185, 10.487], [7.9, 2.261, 12.104], [1.228, 3.154, 5.612], [10.204, 0.787, 15.244], [7.602, 1.926, 7.247], [0.953, 1.858, 6.574], [9.81, 8.19, 10.364], [5.069, 4.354, 6.056], [8.772, 5.872, 9.934], [4.854, 9.826, 10.615], [6.925, 4.156, 10.041], [2.431, 1.623, 7.183], [10.278, 2.245, 7.628], [8.599, 0.978, 12.906], [7.299, 2.648, 10.617], [3.51, 1.493, 8.375], [5.62, 2.829, 5.736], [5.017, 1.381, 7.841], [3.723, 2.841, 16.538], [6.525, 7.448, 12.427], [8.871, 6.285, 6.077], [2.513, 6.702, 10.221], [1.242, 9.821, 10.907], [7.275, 6.494, 6.419], [3.823, 2.259, 15.033], [10.391, 9.169, 11.589], [2.263, 4.556, 7.673], [8.531, 4.134, 8.003], [7.042, 10.304, 11.178], [10.399, 9.663, 6.94], [6.222, 5.468, 5.664], [3.064, 0.186, 9.184], [0.191, 8.32, 12.906], [7.186, 9.444, 7.0], [2.806, 9.205, 13.125], [4.091, 10.198, 26.578], [4.251, 10.044, 18.286], [9.358, 8.103, 22.441], [9.328, 2.552, 24.577], [7.588, 7.758, 26.533], [7.593, 10.201, 26.581], [5.839, 3.8, 26.161], [5.838, 2.737, 22.433], [7.59, 1.141, 25.056], [7.686, 2.431, 18.527], [7.595, 1.356, 22.905], [4.089, 2.506, 26.528], [0.481, 0.212, 21.12], [4.094, 6.386, 25.055], [9.34, 0.022, 24.767], [2.108, 1.54, 20.998], [4.088, 4.949, 26.586], [9.339, 6.669, 21.093], [2.334, 2.546, 24.575], [0.594, 4.945, 26.59], [9.336, 7.8, 24.575], [5.842, 0.023, 24.763], [4.158, 3.993, 22.456], [6.111, 4.09, 20.792], [4.127, 1.516, 22.95], [2.537, 2.825, 22.504], [7.586, 6.652, 22.949], [7.648, 3.925, 22.738], [5.843, 9.051, 26.153], [5.836, 2.549, 24.572], [9.626, 2.482, 18.31], [7.589, 4.95, 26.59], [9.38, 2.824, 22.418], [0.687, 1.154, 19.115], [0.584, 2.503, 26.531], [9.338, 3.8, 26.165], [5.867, 7.925, 22.451], [5.842, 5.27, 24.771], [4.209, 7.609, 19.422], [7.59, 6.389, 25.06], [4.125, 6.705, 22.929], [9.315, 4.167, 20.743], [2.344, 9.048, 26.153], [0.594, 6.383, 25.058], [0.533, 5.396, 21.067], [0.103, 6.264, 18.897], [2.35, 7.795, 24.568], [7.583, 2.507, 26.533], [4.098, 7.756, 26.526], [9.342, 5.273, 24.778], [2.318, 7.806, 22.475], [4.09, 1.137, 25.053], [7.678, 5.385, 21.291], [0.587, 6.601, 22.905], [7.5, 9.169, 22.607], [0.422, 1.304, 22.877], [0.599, 7.754, 26.525], [1.089, 6.486, 16.038], [2.342, 5.268, 24.768], [9.341, 9.052, 26.158], [9.281, 9.507, 20.856], [6.043, 6.665, 20.925], [0.592, 10.195, 26.584], [5.836, 2.949, 19.068], [7.589, 0.194, 21.24], [0.663, 3.91, 22.517], [2.338, 0.02, 24.764], [0.589, 1.135, 25.058], [2.34, 3.799, 26.161], [4.043, 8.989, 21.969], [5.843, 7.798, 24.568], [2.324, 9.552, 20.231], [2.842, 9.403, 15.897], [7.769, 5.963, 18.815], [5.968, 1.592, 14.753], [4.946, 0.945, 12.87], [4.462, 9.108, 16.711], [0.737, 9.119, 22.42], [2.571, 2.12, 17.432], [6.293, 8.601, 16.928], [5.823, 1.953, 10.598], [6.689, 3.553, 14.387], [4.176, 5.382, 20.791], [6.349, 5.999, 15.747], [7.754, 8.866, 15.224], [8.884, 7.227, 16.53], [5.143, 10.187, 15.332], [2.108, 2.456, 19.285], [6.189, 1.609, 20.734], [5.792, 6.508, 17.91], [4.102, 9.234, 20.052], [1.411, 4.381, 14.319], [3.951, 2.296, 19.472], [2.314, 5.474, 15.237], [9.268, 6.0, 17.779], [3.185, 0.4, 14.221], [2.326, 3.986, 20.556], [5.952, 5.136, 14.254], [4.075, 7.35, 16.771], [0.807, 3.638, 18.744], [5.263, 2.6, 17.021], [4.212, 4.977, 14.172], [9.334, 4.316, 17.198], [6.539, 5.787, 12.635], [1.018, 8.589, 14.754], [4.955, 4.826, 18.735], [5.93, 9.501, 20.472], [9.262, 1.499, 20.832], [3.203, 4.424, 16.499], [2.248, 6.548, 20.947]]}, "structure_after_r2SCAN": {"cell_angstrom": [10.5, 10.5, 32.0], "elements": "O O O O O O Si O O O O Si O Si O O O O O O Si Si O O O Si O O Si Si O O Si O O O Si Si O O O Si O Si O Si O O O O O Si Si Si O O Si Si O Si O Si O Si O O O Si O O O Si O O O Hf O O O Hf Hf Hf O O O Hf Hf O O O O O O O O O O O Hf O O Hf O Hf O Hf O O Hf Hf O O Hf O O Hf Hf Hf O O O O O Hf Hf Hf O O O O O O Hf O O O Hf Hf O O Hf Hf O O O O O Yb O W O O O O O Yb O Yb O O W O Yb W O O W W Yb O W O O O O O O Yb O O O O O", "tags": "100011010110110101000100011010111101001101001011100110001101101100100010121122221211212212122221111112212112212121122112222121111212211211122212111111111111111111111111111111111111111", "positions_angstrom": [[10.406, 1.877, 16.493], [0.661, 9.747, 8.385], [6.392, 0.08, 6.121], [7.056, 6.276, 8.01], [7.812, 0.35, 13.914], [5.271, 7.812, 13.054], [3.548, 4.322, 8.632], [9.613, 10.554, 11.86], [1.014, 5.761, 5.762], [2.515, 8.034, 9.241], [9.939, 10.031, 15.401], [2.032, 4.522, 6.061], [3.256, 7.102, 11.583], [6.376, 9.198, 10.107], [0.21, 8.219, 6.267], [8.539, 2.11, 9.664], [8.786, 9.761, 7.11], [3.516, 5.528, 9.679], [6.623, 9.384, 8.535], [3.448, 2.837, 9.28], [7.683, 5.137, 8.941], [5.689, 0.569, 11.364], [4.848, 4.446, 7.663], [6.923, 8.059, 6.185], [3.56, 4.6, 5.41], [10.164, 6.692, 9.753], [2.932, 7.05, 14.161], [0.083, 6.417, 8.174], [1.92, 9.558, 9.409], [8.781, 2.547, 8.135], [6.606, 7.712, 10.716], [1.491, 0.568, 14.637], [3.649, 7.85, 12.919], [7.852, 8.154, 13.172], [0.452, 0.403, 6.007], [9.858, 1.822, 13.864], [10.4, 6.648, 6.564], [6.131, 1.59, 6.688], [1.036, 6.179, 10.486], [7.934, 2.287, 12.114], [1.228, 3.154, 5.612], [10.534, 1.039, 15.139], [7.602, 1.926, 7.247], [0.953, 1.858, 6.574], [9.853, 8.161, 10.432], [5.069, 4.354, 6.056], [8.794, 5.861, 9.93], [4.915, 9.817, 10.604], [6.934, 4.174, 10.05], [2.431, 1.623, 7.183], [10.278, 2.245, 7.628], [8.835, 1.064, 12.845], [7.342, 2.675, 10.61], [3.51, 1.493, 8.375], [5.62, 2.829, 5.736], [5.017, 1.381, 7.841], [4.239, 2.876, 16.339], [6.708, 7.486, 12.327], [8.871, 6.285, 6.077], [2.549, 6.714, 10.21], [1.351, 9.73, 10.901], [7.275, 6.494, 6.419], [4.247, 2.434, 14.792], [10.474, 9.184, 11.601], [2.263, 4.556, 7.673], [8.531, 4.134, 8.003], [7.144, 10.282, 11.088], [10.399, 9.663, 6.94], [6.222, 5.468, 5.664], [3.064, 0.186, 9.184], [0.265, 8.472, 13.006], [7.186, 9.444, 7.0], [3.013, 9.279, 13.156], [4.728, 10.341, 26.158], [4.763, 10.296, 18.107], [9.968, 8.254, 22.066], [9.964, 2.694, 24.157], [8.224, 7.9, 26.113], [8.23, 10.343, 26.161], [6.475, 3.942, 25.741], [6.464, 2.882, 22.03], [8.227, 1.283, 24.636], [8.269, 2.814, 18.171], [8.228, 1.497, 22.505], [4.725, 2.648, 26.108], [1.094, 0.325, 20.765], [4.73, 6.528, 24.635], [9.977, 0.164, 24.347], [2.783, 1.629, 20.656], [4.724, 5.091, 26.166], [9.975, 6.768, 20.794], [2.97, 2.688, 24.156], [1.23, 5.088, 26.17], [9.972, 7.942, 24.155], [6.479, 0.165, 24.344], [4.79, 4.134, 22.099], [6.708, 4.261, 20.466], [4.772, 1.666, 22.538], [3.174, 2.984, 22.115], [8.16, 6.77, 22.533], [8.323, 4.069, 22.308], [6.48, 9.193, 25.733], [6.473, 2.691, 24.153], [10.192, 2.731, 18.23], [8.225, 5.092, 26.17], [10.008, 2.958, 22.014], [1.27, 1.281, 18.832], [1.22, 2.646, 26.111], [9.974, 3.942, 25.745], [6.52, 8.052, 22.028], [6.479, 5.412, 24.351], [4.798, 7.818, 19.155], [8.227, 6.531, 24.641], [4.798, 6.84, 22.473], [9.973, 4.272, 20.261], [2.981, 9.19, 25.733], [1.231, 6.525, 24.638], [1.195, 5.544, 20.735], [0.834, 6.412, 18.732], [2.986, 7.937, 24.149], [8.22, 2.649, 26.113], [4.734, 7.898, 26.106], [9.978, 5.415, 24.358], [2.921, 7.996, 22.07], [4.727, 1.279, 24.633], [8.33, 5.516, 20.872], [1.253, 6.744, 22.531], [8.134, 9.303, 22.236], [1.003, 1.428, 22.468], [1.235, 7.896, 26.105], [1.617, 6.405, 16.285], [2.978, 5.41, 24.348], [9.978, 9.194, 25.738], [9.897, 9.66, 20.499], [6.754, 6.846, 20.409], [1.228, 10.337, 26.164], [6.442, 3.183, 18.692], [8.197, 0.337, 20.87], [1.247, 4.032, 22.167], [2.975, 0.162, 24.344], [1.226, 1.278, 24.638], [2.976, 3.941, 25.741], [4.68, 9.173, 21.724], [6.48, 7.94, 24.149], [2.854, 9.591, 20.065], [3.158, 9.458, 15.914], [8.612, 6.374, 18.396], [6.346, 1.738, 14.56], [5.182, 0.975, 12.811], [4.877, 9.231, 16.536], [1.303, 9.251, 22.101], [3.167, 1.963, 17.162], [6.798, 8.911, 16.784], [5.898, 1.941, 10.516], [7.206, 3.728, 14.532], [4.782, 5.529, 20.454], [7.202, 6.401, 15.632], [8.223, 8.877, 15.077], [9.837, 7.541, 16.081], [5.41, 10.326, 15.151], [2.719, 2.556, 18.945], [6.828, 1.765, 20.33], [6.566, 6.892, 17.902], [4.677, 9.45, 19.809], [1.954, 4.409, 14.419], [4.558, 2.656, 19.154], [2.845, 5.538, 15.324], [10.161, 6.263, 17.401], [3.482, 0.51, 14.182], [2.906, 4.14, 20.269], [6.549, 5.347, 14.35], [4.721, 7.436, 16.504], [1.5, 3.761, 18.344], [5.8, 2.609, 16.735], [4.787, 5.276, 14.461], [10.015, 4.554, 16.973], [6.898, 5.842, 12.613], [1.21, 8.759, 14.809], [5.746, 5.074, 18.355], [6.538, 9.63, 20.205], [9.836, 1.663, 20.384], [3.704, 4.412, 16.571], [2.886, 6.686, 20.606]]}, "run_times": ["melt and quench of 2 cells with the learned potential PET-MAD, 64 runs (183 atoms): 2,363 to 5,221 s each on 4 vCPUs (AMD EPYC, Intel Xeon).", "r²SCAN relaxation in VASP, 128 runs (183 atoms): 1,918 to 6,652 s each on 16 vCPUs (AMD EPYC, Intel Xeon).", "HSE06 single point in VASP, 4 runs (183 atoms): 1,917 to 3,871 s each on 16 vCPUs (AMD EPYC)."]}